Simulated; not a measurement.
{"series": "Ions by the loss of CO from M(CO)3(py), in the gas", "what_changes": "the central atom, M", "about": "These values are gathered from the members' own records, and the series may have further members that aren't given here. A pair of members is compared in the methods that have both. The methods disagree on it if two put it in opposite orders, each by more than any stated margin, and it's otherwise too close to tell if one is within that margin. Signs are counted likewise. A percentage is null where the mean size is within the margin. Agreement between methods doesn't show that they're right.", "quantities": [{"quantity": "the threshold at 0 K of dissociative ionisation, in eV", "methods_and_checks": ["A threshold is the least energy that an electron has to bring for the parts at rest, with no barrier or resonance calculated, and a negative one means that the step gives out energy. Single points in PySCF, in a triple-zeta basis with diffuse functions (quadruple zeta for CCSD(T)), on ωB97X-D3(BJ) structures, with a shared spin–orbit shift and, unless the value is vertical, zero-point energy. A member may never have been made. Each ion has the lowest form that any start reached. Other isomers weren't searched for, and may lie lower. The check that follows covers only the members that are marked as within it. On 16 measured thresholds of dissociative ionisation (of halomethanes, three hydrides and three carbonyls), ωB97M-V is off by a mean of 0.25 eV (2.1%), which passes the limit of 3% that was set beforehand, as do its trends."], "members": [{"member": "e⁻ + Fe(CO)3(py) → Fe(CO)2(py)⁺ + CO + 2 e⁻", "note": "ωB97M-V lies 0.44 eV outside the other functionals' range for this value, so the main value is unsure. In smaller compounds of transition metals where it did so, CCSD(T) usually lay towards the others. In the reference determinant of B2GP-PLYP-D3(BJ), Fe(CO)3(py) is a mixture of spins (⟨S²⟩ is 2.84, against 2.00 for a pure triplet), which makes B2GP-PLYP-D3(BJ) less sure.", "ωB97M-V": 6.73, "PBE0-D3(BJ)": 7.26, "r²SCAN-D4": 8.13, "B2GP-PLYP-D3(BJ)": 7.17}, {"member": "e⁻ + Ru(CO)3(py) → Ru(CO)2(py)⁺ + CO + 2 e⁻", "note": "ωB97M-V lies 0.44 eV outside the other functionals' range for this value, so the main value is unsure. In smaller compounds of transition metals where it did so, CCSD(T) usually lay towards the others.", "ωB97M-V": 7.58, "PBE0-D3(BJ)": 8.02, "r²SCAN-D4": 8.31, "B2GP-PLYP-D3(BJ)": 8.42}, {"member": "e⁻ + Ni(CO)3(py) → Ni(CO)2(py)⁺ + CO + 2 e⁻", "note": "ωB97M-V lies 0.38 eV outside the other functionals' range for this value, so the main value is unsure. In smaller compounds of transition metals where it did so, CCSD(T) usually lay towards the others. The double hybrid lies 1.21 eV outside the other functionals' range for this value. Either side may be wrong, as where one determinant describes a species badly.", "ωB97M-V": 6.98, "PBE0-D3(BJ)": 7.36, "r²SCAN-D4": 8.33, "B2GP-PLYP-D3(BJ)": 9.54}, {"member": "e⁻ + Pt(CO)3(py) → Pt(CO)2(py)⁺ + CO + 2 e⁻", "ωB97M-V": 7.53, "PBE0-D3(BJ)": 7.81, "r²SCAN-D4": 8.01, "B2GP-PLYP-D3(BJ)": 7.89}], "agreement": {"margin": 0.05, "all methods": {"on_each_member's_sign": {"agree": 4, "disagree": 0}, "on_each_pair's_order": {"agree": 2, "disagree": 3, "too_close_to_tell": 1}}, "PBE0-D3(BJ) against ωB97M-V": {"on_each_member's_sign": {"agree": 4, "disagree": 0}, "on_each_pair's_order": {"agree": 5, "disagree": 0, "too_close_to_tell": 1}, "mean_difference": 0.407, "mean_absolute_difference_as_percent_of_the_mean_size": 5.7, "mean_absolute_difference_in_changes_between_members_as_percent_of_their_mean_size": 26.1}, "r²SCAN-D4 against ωB97M-V": {"on_each_member's_sign": {"agree": 4, "disagree": 0}, "on_each_pair's_order": {"agree": 2, "disagree": 2, "too_close_to_tell": 2}, "mean_difference": 0.99, "mean_absolute_difference_as_percent_of_the_mean_size": 13.7, "mean_absolute_difference_in_changes_between_members_as_percent_of_their_mean_size": 109.0}, "B2GP-PLYP-D3(BJ) against ωB97M-V": {"on_each_member's_sign": {"agree": 4, "disagree": 0}, "on_each_pair's_order": {"agree": 3, "disagree": 2, "too_close_to_tell": 1}, "mean_difference": 1.05, "mean_absolute_difference_as_percent_of_the_mean_size": 14.6, "mean_absolute_difference_in_changes_between_members_as_percent_of_their_mean_size": 225.8}}}, {"quantity": "the threshold at 0 K of dissociative attachment, with the electron on what remains, in eV", "methods_and_checks": ["A threshold is the least energy that an electron has to bring for the parts at rest, with no barrier or resonance calculated, and a negative one means that the step gives out energy. Single points in PySCF, in a triple-zeta basis with diffuse functions (quadruple zeta for CCSD(T)), on ωB97X-D3(BJ) structures, with a shared spin–orbit shift and, unless the value is vertical, zero-point energy. A member may never have been made. Each ion has the lowest form that any start reached. Other isomers weren't searched for, and may lie lower. Thresholds of attachment aren't checked against measurements."], "members": [{"member": "e⁻ + Fe(CO)3(py) → Fe(CO)2(py)⁻ + CO", "note": "In the reference determinant of B2GP-PLYP-D3(BJ), Fe(CO)3(py) is a mixture of spins (⟨S²⟩ is 2.84, against 2.00 for a pure triplet), which makes B2GP-PLYP-D3(BJ) less sure. The quartet of Fe(CO)2(py)⁻ lies too close to its doublet to be sure of its spin. Its own record has more doubts.", "ωB97M-V": 0.39, "PBE0-D3(BJ)": 0.45, "r²SCAN-D4": 0.63, "B2GP-PLYP-D3(BJ)": 1.04}, {"member": "e⁻ + Ru(CO)3(py) → Ru(CO)2(py)⁻ + CO", "ωB97M-V": 0.59, "PBE0-D3(BJ)": 0.63, "r²SCAN-D4": 0.6}, {"member": "e⁻ + Ni(CO)3(py) → Ni(CO)2(py)⁻ + CO", "ωB97M-V": 0.4, "PBE0-D3(BJ)": 0.35, "r²SCAN-D4": 0.36, "B2GP-PLYP-D3(BJ)": 0.96}, {"member": "e⁻ + Pt(CO)3(py) → Pt(CO)2(py)⁻ (as loosely held pieces) + CO", "note": "Pt(CO)2(py)⁻ has 1 stretched or broken Pt–N bond (6.49 Å). Without the long bond, its pieces are C2O2Pt (Hirshfeld charge -0.87) and C5H5N (Hirshfeld charge -0.13). So this value isn't comparable with an intact ion's. The methods disagree on the form of Pt(CO)2(py)⁻: another is lower in r²SCAN-D4 and B2GP-PLYP-D3(BJ), by up to 0.22 eV.", "ωB97M-V": 0.01, "PBE0-D3(BJ)": -0.01, "r²SCAN-D4": 0.08, "B2GP-PLYP-D3(BJ)": 0.17}]}]}